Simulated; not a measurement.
{"formula": "AgFeSe2", "space_group": "I-42d", "property": "relaxed structure and ground state", "method": {"name": "PBEsol", "program": "VASP 6.6.1", "in_general": "The crystal is relaxed with density functional theory in VASP, a plane-wave PAW code, using PBEsol, a GGA functional, with spin. DFT starts from a learned potential's guess (PET-MAD or PET-OMat) where that lies near the starting structure, and from the starting structure too where the guess goes far. A few collinear magnetic orders are tried wherever a moment survives, and the relaxation keeps the starting symmetry unless such an order lowers it. All this is at 0 K, for perfectly ordered crystals, without zero-point energy, spin–orbit coupling, a Hubbard U or long-range dispersion forces. VASP gives the energies, forces and stresses, and our own optimiser moves the atoms and the cell, with the stress corrected for the finite cutoff.", "caveats": ["The ground state's runs didn't search the filling of the open d or f shell, so a state of lower energy, perhaps with a gap, may have been missed."]}, "values": {"volume_Å3_per_atom": 22.61, "density_g_per_cm3": 5.91, "formation_energy_eV_per_atom": -0.097, "band_gap_eV": 0.0, "magnetic_order": "antiferromagnetic", "net_spin_moment_μB_per_formula_unit": 0.0, "largest_atomic_spin_moment_μB": 2.93}, "structure": {"cell": {"a": 5.787, "c": 10.801}, "sites": [["Ag", "4a", 0, 0, 0], ["Fe", "4b", 0, 0, 0.5], ["Se", "8d", 0.29, 0.25, 0.125]], "relaxed_in": "PBEsol", "starting_structure": "a calculated one from the Alexandria database", "before_relaxation": {"space_group": "I-42d", "cell": {"a": 5.92, "c": 11.084}, "sites": [["Ag", "4a", 0, 0, 0], ["Fe", "4b", 0, 0, 0.5], ["Se", "8d", 0.2869, 0.25, 0.125]]}}, "notes_on_the_results": {"notes": ["Relaxed AgFeSe₂: space group I-42d, 8 atoms in the primitive cell, 22.61 Å³ per atom, 5.91 g/cm³", "Neighbours: Ag has 4 Se at 2.59 Å [AgSe₄ tetrahedron, angles 106 to 117°]. Fe has 4 Se at 2.32 Å [FeSe₄ tetrahedron]. Se has 2 Fe at 2.32 Å (117° apart) and 2 Ag at 2.59 Å. The shortest Ag–Ag distance is 3.96 Å, Ag–Fe 3.96 Å and Fe–Fe 3.96 Å.", "Formation energy: −0.097 eV per atom, from fcc Ag (space group Fm-3m), hcp Fe (space group P6_3/mmc, antiferromagnetic in PBEsol, unlike the real metal; PBEsol puts this form 36 meV per atom lower than bcc Fe) and trigonal Se (space group P3_121).", "Magnetism: antiferromagnetic, with no net moment. Spins are opposed in all of the Fe–Fe pairs at 3.96 Å. The spins form alternating (001) layers, 2.7 Å apart. The moments within atomic spheres, whose radii are about 0.4 of each atom's shortest bond and so grow with it, are Fe ±2.93 μB.", "This is the lowest state found from 23 collinear starts. On one structure close to the final one, rougher runs with fewer k-points give the states these energies in meV per Fe, by the share of Fe–Fe pairs that are opposed: this order (all at 3.96 Å and none at 5.79 Å), −401; 3/4 at 3.96 Å and half at 5.79 Å, −320; half at 3.96 Å and all at 5.79 Å, −205; half at 3.96 Å and none at 5.79 Å, −189; parallel, 0. With each relaxed and with the full k-points, this state lies 396 meV per Fe below parallel spins. The list leaves out further states, from −82 up.", "Band gap (PBEsol): none, as the valence and conduction bands overlap, by at least 0.06 eV. The density of states at the Fermi level, averaged over about 0.1 eV, is 0.11 per eV per atom."]}, "run_times": {"this_calculation": ["The learned potential PET-OMat, first guess at the structure, which DFT may not use (8 atoms): 9 s on 4 vCPUs (AMD EPYC).", "VASP, PBEsol single point, 20 runs (8 atoms): from 41 s (147 k-points, light settings) to 2.0 min (128 k-points, spin-polarised, light settings) on 16 vCPUs, summing to 26 min.", "VASP, PBEsol single point, 11 runs (16 atoms, 64 k-points, spin-polarised, light settings): 99 s to 8.0 min each on 32 vCPUs, summing to 38 min.", "The learned potential PET-OMat, finite-difference Hessian to precondition DFT's relaxation, 3 runs (8 atoms): 8 to 10 s each on 4 vCPUs (AMD EPYC), summing to 28 s.", "VASP, PBEsol relaxation, 3 runs (8 atoms, 5×5×5 k-mesh, spin-polarised): from 5.2 min (4 steps) to 6.7 min (5 steps) on 16 vCPUs, summing to 18 min.", "VASP, PBEsol single point with band energies (8 atoms, 5×5×5 k-mesh, bands at 433 k-points, spin-polarised): 13 min on 16 vCPUs (AMD EPYC).", "Together these used 35 vCPU-hours."]}}